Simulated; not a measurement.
{"formula": "Y8CuIn3", "space_group": "P6_3mc", "property": "electric field gradients and quadrupole couplings", "method": {"name": "r²SCAN", "program": "dft", "known_error": "In our tests on 74 crystals, none a known magnet or with a U, 83 quadrupole couplings lay typically 10% from the measured ones, but small ones can be far off, and in four salts with nearly degenerate d orbitals Fe's Mössbauer splittings were mostly 1.6 to 3 times too large."}, "notes": ["The gradients are for atoms at rest. Vzz is the tensor's principal value of largest size. A coupling is the size of eQVzz/h, for the isotope's tabulated quadrupole moment Q (Stone, IAEA, INDC(NDS)-0833, 2021). A site's number counts its element's sites in the structure's order.", "Spin–orbit coupling is left out, which can move the gradients at and beside In. In our tests it moved some heavy elements' by next to nothing, and Bi's in Bi₂Se₃ by over half.", "The gradients are those of the magnetic state, whose order, uneven filling of the orbitals or slight distortion can give a site a gradient or an asymmetry that the structure's symmetry forbids. Where it makes a site's atoms differ, the largest is given. An NQR line leaves out the hyperfine field of that order, which would split it.", "The remaining notes are on the crystal's structure and ground state.", "r²SCAN can give a metal moments that are too large, or that the real one lacks, and can choose the wrong order."], "caution": "Some of these results are doubtful; see the notes after them.", "structure": {"cell": {"a": 10.561, "c": 6.887}, "sites": [["Y", "2a", 0, 0, 0], ["Y", "2b", "1/3", "2/3", 0.1095], ["Y", "6c", 0.174, 0.826, 0.7682], ["Y", "6c", 0.4719, 0.5281, 0.4811], ["Cu", "2b", "1/3", "2/3", 0.7109], ["In", "6c", 0.165, 0.835, 0.2437]], "relaxed_in": "r²SCAN", "starting_structure": "a guess, made by putting other elements into another crystal's structure, and relaxing or resizing it with learned potentials"}, "values": {"sites": {"Y1": {"Vzz_1e21_V_per_m2": -2.94, "asymmetry": 0.02}, "Y2": {"Vzz_1e21_V_per_m2": 1.1, "asymmetry": 0.0}, "Y3": {"Vzz_1e21_V_per_m2": -4.74, "asymmetry": 0.73}, "Y4": {"Vzz_1e21_V_per_m2": -4.06, "asymmetry": 0.8}, "Cu": {"Vzz_1e21_V_per_m2": 2.66, "asymmetry": 0.05, "Vzz_axis": "along c (towards a neighbouring Y)", "isotope": "63Cu", "quadrupole_coupling_size_MHz": 14.2, "highest_NQR_line_MHz": 7.09}, "In": {"Vzz_1e21_V_per_m2": -4.38, "asymmetry": 0.8, "isotope": "115In", "quadrupole_coupling_size_MHz": 81.8, "highest_NQR_line_MHz": 12.9}}}, "ground_state": {"method": "r²SCAN", "program": "dft", "energy_above_hull_meV_per_atom": 0, "magnetic_order": "antiferromagnetic", "kind_of_order_is_decided_in_this_method": false}, "notes_on_the_results": {"notes": ["Among the atoms of Cu, Vzz lies along 2 different directions.", "By Löwdin's projections, Cu's d orbitals hold 9.65 electrons, and dxy + dx²−y² − (dxz + dyz)/2 − dz² is −0.01, with z along the axis of Vzz. These counts move charge from anions to cations, so they compare only between sites with like neighbours, and to about 0.03 electron. A positive imbalance makes Vzz more positive, but uneven p orbitals, which aren't counted, often outweigh it.", "At Y1, Y2, Y3, Y4 and In, a coarser mesh of k-points may change the gradient by up to a quarter, or by 0.04 × 10²¹ V/m² where it is small.", "The remaining notes are on the crystal's structure and ground state.", "The magnetic order is undecided, since the lowest states are too close to rank with confidence."]}, "run_times": {"this_property": ["r²SCAN single point with electric field gradients, 2 runs (48 atoms, spin-polarised): 10 min (40 k-points) and 19 min (80 k-points) on 16 vCPUs (AMD EPYC).", "r²SCAN single point (48 atoms, 126 k-points, spin-polarised): 64 min on 16 vCPUs (Intel Xeon).", "Together these used 25 vCPU-hours."]}}